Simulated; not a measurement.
{"formula": "LaInSe2", "space_group": "Amm2", "property": "electronic permittivity and Born charges", "method": {"name": "HSE06 perturbation theory, with the ions held, on the structure from r²SCAN+rVV10", "program": "dft", "known_error": "In our tests of HSE06 on 19 crystals without moments, the electronic permittivity was typically 2% from the measured one, and at worst 35% too low."}, "caution": "Some of these results are doubtful; see the notes after them.", "values": {"electronic_permittivity": null, "refractive_index": null, "principal_refractive_indices": null, "birefringence": null, "reflectance_below_the_gap": null, "electronic_polarisability_Å3_per_formula_unit": null, "electronic_permittivity_tensor": null, "born_charges_e": null}, "structure": {"cell": {"a": 4.424, "b": 4.167, "c": 11.365}, "sites": [["La", "2a", 0, 0, 0], ["In", "2b", 0.5, 0, 0.2112], ["Se", "2a", 0, 0, 0.7139], ["Se", "2b", 0.5, 0, 0.4428]], "relaxed_in": "r²SCAN+rVV10", "starting_structure": "a calculated one from the Alexandria database"}, "ground_state": {"method": "r²SCAN+rVV10", "program": "dft", "energy_above_hull_meV_per_atom": 22, "magnetic_order": "none"}, "notes_on_the_results": {"notes": ["The field's first k-mesh was too coarse, so HSE06's response is from a finer one.", "The numbers that follow are only as calculated, and are too unsure to count as results. The response to a field didn't converge with the k-points of our usual mesh, nor with those of a finer one.", "Electronic permittivity ε∞, with the ions held: 17.94 along a, 13.00 along b and 10.79 along c, with a mean of 13.91. Well below the gap and above the vibrations, the mean gives a refractive index of 3.730, and the birefringence is 0.951.", "Born charges in e, as means over directions: La +3.91 (principal values +3.35, +3.66 and +4.71), In +2.95 (principal values +2.09, +2.98 and +3.78), Se1 −4.07 (principal values −4.70, −4.45 and −3.05), Se2 −2.79.", "Where the gap without exact exchange is narrow or closed, as it is here, HSE06's electronic permittivity can be far off.", "The structure's stability wasn't tested in HSE06. In r²SCAN+rVV10 a vibration at Γ is imaginary, at 20i cm⁻¹.", "The remaining notes are on the crystal's structure and ground state.", "In r²SCAN+rVV10, a gap as narrow as this crystal's is often half the real one, or less."]}, "run_times": {"this_property": ["HSE06 single point (4 atoms, 72 k-points): 18 s on 16 vCPUs (Intel Xeon).", "HSE06 DFPT permittivity and Born charges with their ground state (4 atoms, 72 k-points): 6.6 min on 16 vCPUs (Intel Xeon).", "HSE06 DFPT permittivity and Born charges with their ground state (4 atoms, 288 k-points): 21 min on 32 vCPUs (Intel Xeon).", "Together these used 13 vCPU-hours."]}}